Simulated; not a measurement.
{"formula": "CaFeSnF6", "space_group": "P4_2nm", "property": "band gap", "method": {"name": "HSE06, without phonons or spin–orbit coupling, but for the values that name the coupling", "program": "dft", "known_error": "In our tests on 44 magnetic insulators of 3d metals, HSE06 missed the measured gap, mostly an edge of absorption, by 0.7 eV on average, and was usually too wide."}, "notes": ["The least direct gap is taken within one spin.", "Excitations within a partly filled d shell can absorb light far below this gap.", "That is with the moments along c, and is only an estimate, since a magnet's band edges may be other states in the two methods.", "The remaining notes are on the crystal's structure and ground state.", "r²SCAN+U can choose the wrong magnetic order, or give one to a crystal that really has none."], "caution": "The crystal's structure or ground state is in some doubt; see the notes after the results.", "values": {"band_gap_eV": 4.02, "gap_type": "indirect", "valence_top_at": "Γ", "conduction_bottom_at": "R", "least_direct_gap_eV": 4.08, "least_direct_gap_at": "R", "band_gap_with_spin_orbit_eV": 3.98, "sizes_of_the_largest_moments_within_atomic_spheres_μB": {"Fe": 3.43}}, "structure": {"cell": {"a": 5.165, "c": 10.591}, "sites": [["Ca", "2a", 0, 0, 0], ["Fe", "2a", 0, 0, 0.3359], ["Sn", "2a", 0, 0, 0.664], ["F", "4c", 0.179, 0.179, 0.1745], ["F", "4c", 0.1874, 0.1874, 0.5014], ["F", "4c", 0.2331, 0.2331, 0.8604]], "relaxed_in": "r²SCAN+U (U = 2.5 eV on Fe)", "starting_structure": "a calculated one from the Alexandria database"}, "ground_state": {"method": "r²SCAN+U", "program": "dft", "energy_above_hull_meV_per_atom": 102, "band_gap_eV": 3.46, "band_gap_with_spin_orbit_eV": 3.42, "magnetic_order": "ferromagnetic", "kind_of_order_is_decided_in_this_method": false}, "notes_on_the_results": {"notes": ["Both edges belong to the minority spin.", "The gap with spin–orbit coupling is HSE06's, less the 0.04 eV that the coupling takes from the gap in r²SCAN+U on this structure.", "The remaining notes are on the crystal's structure and ground state.", "The magnetic order is undecided, since the lowest states are too close to rank with confidence."]}, "run_times": {"this_property": ["HSE06 single point with band energies (18 atoms, 16 k-points, bands at 3 k-points, spin-polarised): 28 s on 16 vCPUs (AMD EPYC)."]}}